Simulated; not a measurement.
{"material": "amorphous Al₂O₃ on monolayer WSe₂", "family": "amorphous insulators on monolayer channels", "design": {"channel": "WSe2", "host": "Al", "guest": null, "share": 0.4, "nitrogen": 0}, "what": "one periodic stack of amorphous Al₂O₃ and monolayer WSe₂, with two interfaces", "formula": "Al58W12H8O91Se24", "method": "A stack is periodic, with one perfect trigonal prismatic sheet of 12 formula units between the two faces of a film of the insulator. The film was melted and quenched alone by the learned potential PET-MAD, with every mass set to 25 u, and four hydrogens on each face, which extra anions balance (two H₂O in an oxide). Restraints kept it within 21 Å, the anions apart, and each hydrogen on an anion near its face. That potential, with D3's dispersion, laid the sheet on the film and set the stack's height. Then r²SCAN+rVV10 relaxed its atoms for up to about eight steps at Γ, and r²SCAN at one other k-point lined up the sheet and the film's middle by the potentials at their atoms. The insulator's edges are medians over 6 cells of the glass alone, which PET-MAD quenched and r²SCAN relaxed. They are from PBE0 with 1/ε∞ of exact exchange, in one snapshot of PET-MAD's zero-point and 300 K vibrations. The sheet is cut from the 2H crystal, as r²SCAN+rVV10 relaxes that. Its edges are the free sheet's in HSE06, each moved as spin–orbit coupling moves r²SCAN's. The code is our DFT code, but for the crystal, the spin–orbit shifts and the glass's ε∞, which are VASP's.", "check_against_measurements": {"summary": "This method failed its check, against 20 barriers for holes by photoemission on MoS₂ and WS₂ of one or more layers. A change of insulator was 1.31 eV off (root mean square), where 0.5 was allowed and predicting no change gives 1.28. The values were 1.0 eV off, and the worst, one each of TiO₂ and ZnO, 2.5 eV. Three changes of channel on silica were 0.95 eV off, against 0.57. Six conduction edges by internal photoemission were from 0.4 eV too low to 1.4 eV too high. These figures are from before hydrogen was tethered to the anions in the melt. The channel's gap, which the barrier for electrons subtracts, is unchecked, as are the density, the permittivity and the bonds.", "properties": {}}, "caveats": ["The barriers rest on the dipoles of the film's faces, which the potential and the assumed amount of hydrogen set, and the standard errors leave that out. The potential feels no long-range field, and nothing keeps a film unpolarised. So a stack's barriers are for the film's middle, between faces whose own can differ by 2 eV. An insulator that is grown on a sheet may meet it quite differently, and its screening of the sheet's gap isn't included.", "A stack has a gap if r²SCAN gives it over 0.3 eV at its one k-point. The others are averaged in, and the mean is unsound if they are the majority.", "By our own rule, a cell is partly crystallised if its cations' strongest Bragg peak is over half a perfect crystal's. Glassy ones have 0.15 to 0.4 of it, and some lie between.", "The hybrid's gaps of these glasses can miss those of real films by about 2 eV either way. Silica's is 9.9 eV against a measured 8.9 (Afanas'ev and Stesmans, 2000).", "The quick quench leaves defects in some films, such as molecules of water, or silicon with under four anions."], "this_stack": {"electron_barrier_ev": 0.917, "hole_barrier_ev": 4.57, "r2scan_gap_at_one_k_point_ev": 2.289}, "mean_of_all_stacks": {"electron_barrier_ev": 1.333, "hole_barrier_ev": 4.154, "percent_with_a_gap": 100.0}, "partly_crystallised": false, "strongest_bragg_peak_of_the_cations": 0.194, "closest_pair_across_without_hydrogen": {"atoms": "Se–O", "angstrom": 2.97}, "hydrogens_on_no_anion": 0, "quench_ps": 14.7, "structure_from_learned_potential": {"lattice_angstrom": [[11.424, 0.0, 0.0], [-5.712, 9.894, 0.0], [0.0, 0.0, 24.89]], "sites_fractional": [["W", 0.1677, 0.6746, 0.059], ["Se", 0.833, 0.3418, 0.9913], ["Se", 0.8333, 0.3397, 0.1253], ["W", 0.3342, 0.008, 0.0584], ["Se", 0.9994, 0.6719, 0.9937], ["Se", 0.9998, 0.675, 0.1254], ["W", 0.167, 0.1754, 0.0574], ["Se", 0.8342, 0.8402, 0.9911], ["Se", 0.833, 0.842, 0.1243], ["W", 0.3334, 0.5086, 0.0574], ["Se", 0.0004, 0.1751, 0.9903], ["Se", 0.9999, 0.174, 0.1236], ["W", 0.4997, 0.8414, 0.0578], ["Se", 0.1664, 0.5087, 0.991], ["Se", 0.167, 0.507, 0.125], ["W", 0.4997, 0.3404, 0.0581], ["Se", 0.1673, 0.0078, 0.9917], ["Se", 0.1671, 0.0091, 0.1248], ["W", 0.6662, 0.6742, 0.0583], ["Se", 0.334, 0.3415, 0.9906], ["Se", 0.3334, 0.3424, 0.1238], ["W", 0.8335, 0.0083, 0.057], ["Se", 0.501, 0.6753, 0.9909], ["Se", 0.4997, 0.6747, 0.1246], ["W", 0.6664, 0.1744, 0.058], ["Se", 0.3326, 0.8408, 0.9914], ["Se", 0.3344, 0.8418, 0.1255], ["W", 0.8321, 0.5061, 0.0593], ["Se", 0.4999, 0.174, 0.9912], ["Se", 0.5003, 0.1748, 0.1252], ["W", 0.0004, 0.8414, 0.0586], ["Se", 0.6666, 0.5069, 0.9922], ["Se", 0.6655, 0.5074, 0.1254], ["W", 0.0, 0.3412, 0.0576], ["Se", 0.6665, 0.0084, 0.9905], ["Se", 0.6673, 0.0077, 0.1245], ["O", 0.0971, 0.146, 0.6327], ["O", 0.6278, 0.3607, 0.6466], ["Al", 0.9146, 0.0305, 0.6336], ["Al", 0.9773, 0.0214, 0.2846], ["O", 0.6306, 0.294, 0.7678], ["O", 0.9099, 0.2305, 0.3544], ["Al", 0.5021, 0.4517, 0.3935], ["Al", 0.2017, 0.271, 0.6807], ["Al", 0.526, 0.8415, 0.7612], ["Al", 0.8073, 0.4736, 0.6621], ["Al", 0.5851, 0.4624, 0.5281], ["O", 0.153, 0.5593, 0.609], ["O", 0.5525, 0.7237, 0.3204], ["Al", 0.2556, 0.2078, 0.5791], ["O", 0.6491, 0.4771, 0.3616], ["O", 0.6063, 0.9079, 0.6977], ["O", 0.2478, 0.9722, 0.7884], ["O", 0.9735, 0.3769, 0.2541], ["O", 0.3897, 0.6532, 0.6489], ["O", 0.9693, 0.9008, 0.6635], ["O", 0.3751, 0.2707, 0.8068], ["Al", 0.9137, 0.0903, 0.388], ["O", 0.7538, 0.2256, 0.8606], ["Al", 0.8955, 0.6695, 0.5556], ["O", 0.7604, 0.6295, 0.5099], ["O", 0.3552, 0.5421, 0.268], ["O", 0.0381, 0.3625, 0.5327], ["Al", 0.0599, 0.827, 0.4042], ["Al", 0.8239, 0.5648, 0.3627], ["Al", 0.0978, 0.992, 0.4993], ["O", 0.9892, 0.887, 0.2511], ["O", 0.835, 0.5985, 0.8816], ["Al", 0.6672, 0.2615, 0.4693], ["O", 0.1246, 0.1455, 0.5268], ["O", 0.3952, 0.2913, 0.5351], ["O", 0.8867, 0.0798, 0.5668], ["O", 0.5339, 0.8245, 0.5785], ["Al", 0.2779, 0.8198, 0.3595], ["O", 0.1172, 0.5672, 0.449], ["O", 0.8657, 0.6996, 0.317], ["O", 0.8329, 0.3638, 0.6064], ["O", 0.8474, 0.6087, 0.7182], ["Al", 0.2391, 0.1217, 0.7888], ["O", 0.6617, 0.0395, 0.5216], ["O", 0.9133, 0.1201, 0.4576], ["O", 0.8699, 0.1375, 0.6724], ["O", 0.0349, 0.6449, 0.2522], ["Al", 0.3091, 0.3692, 0.2772], ["O", 0.255, 0.0573, 0.4688], ["O", 0.3267, 0.8441, 0.5844], ["Al", 0.3883, 0.2472, 0.4665], ["Al", 0.5275, 0.3609, 0.7755], ["O", 0.026, 0.065, 0.3512], ["Al", 0.9034, 0.4844, 0.2692], ["Al", 0.0801, 0.8679, 0.8211], ["O", 0.7389, 0.9584, 0.3902], ["O", 0.5825, 0.9853, 0.3027], ["Al", 0.9961, 0.5846, 0.7438], ["O", 0.8139, 0.3992, 0.4384], ["Al", 0.2182, 0.5616, 0.6753], ["O", 0.7385, 0.4344, 0.2544], ["O", 0.1333, 0.8404, 0.3396], ["O", 0.8602, 0.9769, 0.7516], ["O", 0.9308, 0.6585, 0.4178], ["Al", 0.9941, 0.4604, 0.5757], ["Al", 0.7481, 0.0772, 0.8484], ["O", 0.6562, 0.3402, 0.5306], ["O", 0.2456, 0.9271, 0.6819], ["O", 0.0827, 0.0313, 0.8242], ["O", 0.0703, 0.7429, 0.7753], ["Al", 0.957, 0.5472, 0.4597], ["O", 0.2017, 0.1421, 0.7198], ["Al", 0.6019, 0.3563, 0.2978], ["O", 0.7979, 0.9122, 0.289], ["Al", 0.8071, 0.7719, 0.2662], ["Al", 0.8365, 0.7991, 0.4867], ["Al", 0.3353, 0.6906, 0.5844], ["O", 0.4706, 0.1794, 0.2786], ["O", 0.5718, 0.5286, 0.5891], ["Al", 0.2881, 0.7313, 0.4596], ["Al", 0.948, 0.2991, 0.7032], ["Al", 0.8019, 0.295, 0.3771], ["O", 0.3506, 0.2814, 0.3984], ["O", 0.4965, 0.1785, 0.4537], ["O", 0.1736, 0.6537, 0.7179], ["O", 0.2757, 0.7126, 0.3058], ["O", 0.8448, 0.2269, 0.76], ["Al", 0.2443, 0.3513, 0.3906], ["Al", 0.5873, 0.7823, 0.6494], ["O", 0.9831, 0.9018, 0.4427], ["O", 0.4874, 0.679, 0.7691], ["O", 0.4889, 0.4377, 0.716], ["Al", 0.8366, 0.733, 0.6745], ["Al", 0.5306, 0.5978, 0.2706], ["O", 0.652, 0.2524, 0.3413], ["O", 0.1781, 0.3411, 0.3256], ["Al", 0.9039, 0.9523, 0.8148], ["O", 0.2048, 0.825, 0.4309], ["O", 0.39, 0.5163, 0.3796], ["Al", 0.0295, 0.7739, 0.2836], ["Al", 0.7188, 0.9335, 0.5568], ["O", 0.9783, 0.8445, 0.5372], ["O", 0.5162, 0.0902, 0.596], ["Al", 0.7717, 0.3107, 0.8001], ["Al", 0.4939, 0.9497, 0.5489], ["Al", 0.5252, 0.0893, 0.3234], ["Al", 0.1455, 0.0135, 0.6667], ["O", 0.3327, 0.3304, 0.6331], ["Al", 0.3412, 0.9801, 0.6213], ["O", 0.8355, 0.0006, 0.867], ["O", 0.7537, 0.8751, 0.6178], ["Al", 0.6603, 0.9014, 0.3259], ["O", 0.246, 0.0553, 0.6029], ["O", 0.8578, 0.629, 0.6223], ["Al", 0.8167, 0.6091, 0.8052], ["Al", 0.7634, 0.0457, 0.7325], ["O", 0.0034, 0.1613, 0.2499], ["O", 0.3022, 0.6279, 0.5151], ["O", 0.6654, 0.6931, 0.688], ["Al", 0.1696, 0.4716, 0.4872], ["O", 0.8905, 0.7886, 0.8118], ["Al", 0.0144, 0.2757, 0.297], ["O", 0.4115, 0.9025, 0.4841], ["Al", 0.5725, 0.6023, 0.7466], ["O", 0.2632, 0.2249, 0.2401], ["O", 0.886, 0.4926, 0.799], ["Al", 0.7259, 0.0204, 0.4566], ["O", 0.6406, 0.5394, 0.7963], ["O", 0.7344, 0.8706, 0.4929], ["O", 0.4837, 0.4244, 0.2899], ["O", 0.1355, 0.3806, 0.6955], ["O", 0.71, 0.158, 0.4296], ["O", 0.933, 0.4458, 0.6957], ["O", 0.1711, 0.3462, 0.4507], ["O", 0.3544, 0.7319, 0.3947], ["O", 0.6692, 0.6646, 0.231], ["Al", 0.5106, 0.428, 0.6454], ["O", 0.8967, 0.4663, 0.3415], ["O", 0.5295, 0.4406, 0.4613], ["O", 0.3965, 0.9937, 0.371], ["O", 0.6459, 0.9896, 0.7935], ["O", 0.9686, 0.5733, 0.5313], ["O", 0.387, 0.8655, 0.7704], ["Al", 0.369, 0.0055, 0.4422], ["O", 0.0833, 0.7994, 0.8841], ["Al", 0.6499, 0.2675, 0.5938], ["Al", 0.3761, 0.6413, 0.3376], ["Al", 0.2298, 0.835, 0.7431], ["Al", 0.9977, 0.19, 0.518], ["H", 0.2127, 0.6795, 0.2756], ["H", 0.1717, 0.1856, 0.2266], ["H", 0.3866, 0.1632, 0.2621], ["H", 0.965, 0.3443, 0.2176], ["H", 0.415, 0.9486, 0.7902], ["H", 0.781, 0.6269, 0.9016], ["H", 0.9331, 0.6723, 0.8886], ["H", 0.1146, 0.8611, 0.9139]]}, "structure_after_r2scan": {"lattice_angstrom": [[11.424, 0.0, 0.0], [-5.712, 9.894, 0.0], [0.0, 0.0, 24.89]], "sites_fractional": [["W", 0.1409, 0.6917, 0.0619], ["Se", 0.8066, 0.3587, 0.993], ["Se", 0.8071, 0.3571, 0.1277], ["W", 0.3072, 0.0252, 0.0607], ["Se", 0.9737, 0.6918, 0.9965], ["Se", 0.9723, 0.6917, 0.1284], ["W", 0.1404, 0.1922, 0.0599], ["Se", 0.8074, 0.8576, 0.9932], ["Se", 0.8065, 0.8595, 0.1278], ["W", 0.3073, 0.5257, 0.0601], ["Se", 0.9735, 0.192, 0.9926], ["Se", 0.9732, 0.1921, 0.1265], ["W", 0.4743, 0.8584, 0.0608], ["Se", 0.1407, 0.5268, 0.9933], ["Se", 0.1408, 0.5241, 0.1279], ["W", 0.4728, 0.3569, 0.0598], ["Se", 0.1398, 0.0243, 0.9934], ["Se", 0.141, 0.0266, 0.1276], ["W", 0.6408, 0.6917, 0.0609], ["Se", 0.3066, 0.3587, 0.9927], ["Se", 0.3073, 0.3595, 0.1267], ["W", 0.8069, 0.0249, 0.0598], ["Se", 0.4749, 0.6923, 0.9935], ["Se", 0.474, 0.6914, 0.1279], ["W", 0.6405, 0.1914, 0.0601], ["Se", 0.3066, 0.8578, 0.9942], ["Se", 0.3082, 0.8592, 0.1284], ["W", 0.8059, 0.5232, 0.0613], ["Se", 0.4732, 0.1903, 0.9929], ["Se", 0.4743, 0.1921, 0.1275], ["W", 0.9734, 0.8595, 0.0614], ["Se", 0.6406, 0.5252, 0.9937], ["Se", 0.638, 0.5222, 0.1273], ["W", 0.9737, 0.3589, 0.0598], ["Se", 0.6401, 0.0245, 0.9929], ["Se", 0.6412, 0.0253, 0.1275], ["O", 0.1027, 0.1422, 0.6326], ["O", 0.6315, 0.3576, 0.6445], ["Al", 0.9201, 0.027, 0.633], ["Al", 0.989, 0.0202, 0.2835], ["O", 0.6406, 0.2944, 0.7643], ["O", 0.9163, 0.2253, 0.3534], ["Al", 0.508, 0.4483, 0.3925], ["Al", 0.207, 0.2669, 0.6809], ["Al", 0.5317, 0.8388, 0.7615], ["Al", 0.8107, 0.4699, 0.6605], ["Al", 0.59, 0.4593, 0.5271], ["O", 0.157, 0.5566, 0.609], ["O", 0.5602, 0.7215, 0.3205], ["Al", 0.261, 0.2046, 0.5786], ["O", 0.6567, 0.4738, 0.3622], ["O", 0.6112, 0.9045, 0.6977], ["O", 0.257, 0.9666, 0.7911], ["O", 0.9747, 0.3683, 0.2525], ["O", 0.3933, 0.6502, 0.6491], ["O", 0.9742, 0.8963, 0.6618], ["O", 0.383, 0.264, 0.806], ["Al", 0.9213, 0.0855, 0.3873], ["O", 0.7591, 0.2283, 0.8592], ["Al", 0.9012, 0.6652, 0.553], ["O", 0.7658, 0.6263, 0.508], ["O", 0.3624, 0.5392, 0.2679], ["O", 0.0448, 0.3595, 0.5325], ["Al", 0.0651, 0.824, 0.4021], ["Al", 0.8312, 0.5613, 0.3605], ["Al", 0.1033, 0.9888, 0.4982], ["O", 0.9968, 0.8841, 0.2499], ["O", 0.8353, 0.5809, 0.886], ["Al", 0.6727, 0.2586, 0.4676], ["O", 0.1297, 0.1415, 0.5265], ["O", 0.4001, 0.2872, 0.5346], ["O", 0.8923, 0.0772, 0.5663], ["O", 0.539, 0.821, 0.5785], ["Al", 0.2847, 0.8169, 0.3587], ["O", 0.125, 0.5636, 0.4479], ["O", 0.8742, 0.6982, 0.316], ["O", 0.8375, 0.3598, 0.605], ["O", 0.8469, 0.6016, 0.7138], ["Al", 0.2456, 0.1149, 0.7889], ["O", 0.6668, 0.0346, 0.521], ["O", 0.9197, 0.1179, 0.4568], ["O", 0.8758, 0.1329, 0.6731], ["O", 0.0437, 0.6402, 0.252], ["Al", 0.3154, 0.3657, 0.2762], ["O", 0.2607, 0.0549, 0.468], ["O", 0.3324, 0.8412, 0.5844], ["Al", 0.3938, 0.2449, 0.4658], ["Al", 0.5339, 0.3564, 0.774], ["O", 0.0347, 0.0611, 0.3508], ["Al", 0.9103, 0.4798, 0.2678], ["Al", 0.0843, 0.8617, 0.8215], ["O", 0.7464, 0.9542, 0.3897], ["O", 0.5902, 0.9829, 0.3027], ["Al", 0.9944, 0.5859, 0.7414], ["O", 0.823, 0.3941, 0.438], ["Al", 0.2211, 0.5587, 0.6756], ["O", 0.7458, 0.4355, 0.2556], ["O", 0.1407, 0.8373, 0.338], ["O", 0.8616, 0.967, 0.7526], ["O", 0.9378, 0.6546, 0.416], ["Al", 0.9993, 0.4573, 0.575], ["Al", 0.7577, 0.0824, 0.8465], ["O", 0.6617, 0.3374, 0.529], ["O", 0.2541, 0.9263, 0.6817], ["O", 0.0871, 0.0241, 0.8228], ["O", 0.0669, 0.7507, 0.7673], ["Al", 0.9649, 0.5438, 0.4578], ["O", 0.2077, 0.1368, 0.7196], ["Al", 0.6075, 0.3528, 0.2976], ["O", 0.8083, 0.9129, 0.2889], ["Al", 0.8154, 0.7717, 0.2654], ["Al", 0.8422, 0.7959, 0.4852], ["Al", 0.3401, 0.6875, 0.5846], ["O", 0.4775, 0.1768, 0.2787], ["O", 0.5751, 0.5263, 0.5876], ["Al", 0.2938, 0.729, 0.459], ["Al", 0.9527, 0.296, 0.7029], ["Al", 0.8094, 0.291, 0.3762], ["O", 0.3563, 0.2783, 0.3975], ["O", 0.5018, 0.1761, 0.4526], ["O", 0.1747, 0.6494, 0.7184], ["O", 0.2861, 0.7126, 0.3046], ["O", 0.8521, 0.2245, 0.7605], ["Al", 0.2506, 0.3487, 0.3899], ["Al", 0.5922, 0.7792, 0.6492], ["O", 0.9884, 0.8985, 0.4413], ["O", 0.4979, 0.6777, 0.7691], ["O", 0.4955, 0.4346, 0.7154], ["Al", 0.8401, 0.7278, 0.6714], ["Al", 0.5375, 0.5952, 0.2706], ["O", 0.6592, 0.2497, 0.3411], ["O", 0.1848, 0.3392, 0.3249], ["Al", 0.9077, 0.947, 0.8164], ["O", 0.21, 0.822, 0.4297], ["O", 0.3963, 0.5139, 0.3794], ["Al", 0.0377, 0.7709, 0.2816], ["Al", 0.7243, 0.9301, 0.5564], ["O", 0.984, 0.8409, 0.5356], ["O", 0.5212, 0.0873, 0.5948], ["Al", 0.7799, 0.313, 0.7989], ["Al", 0.4989, 0.9462, 0.5482], ["Al", 0.5324, 0.0869, 0.3228], ["Al", 0.1504, 0.0093, 0.6661], ["O", 0.3377, 0.3274, 0.6327], ["Al", 0.3477, 0.9782, 0.6208], ["O", 0.8438, 0.0059, 0.8663], ["O", 0.7589, 0.8723, 0.6175], ["Al", 0.6686, 0.8992, 0.325], ["O", 0.2514, 0.0522, 0.6024], ["O", 0.8614, 0.6242, 0.6191], ["Al", 0.8165, 0.6038, 0.8123], ["Al", 0.7696, 0.041, 0.7329], ["O", 0.0177, 0.1609, 0.2492], ["O", 0.3077, 0.6258, 0.5151], ["O", 0.6689, 0.688, 0.6863], ["Al", 0.177, 0.4687, 0.4869], ["O", 0.8918, 0.7813, 0.8185], ["Al", 0.021, 0.2724, 0.2958], ["O", 0.4153, 0.8999, 0.4839], ["Al", 0.5802, 0.5991, 0.746], ["O", 0.2773, 0.2205, 0.2408], ["O", 0.8914, 0.4965, 0.7987], ["Al", 0.7323, 0.0174, 0.4558], ["O", 0.6444, 0.5339, 0.7965], ["O", 0.7408, 0.8677, 0.4924], ["O", 0.4905, 0.422, 0.2907], ["O", 0.14, 0.3769, 0.6952], ["O", 0.7141, 0.153, 0.4287], ["O", 0.9351, 0.4412, 0.6953], ["O", 0.1785, 0.3432, 0.4506], ["O", 0.3604, 0.7289, 0.3944], ["O", 0.676, 0.6645, 0.2313], ["Al", 0.5159, 0.4262, 0.6443], ["O", 0.9045, 0.462, 0.3406], ["O", 0.5333, 0.4368, 0.4606], ["O", 0.4036, 0.9907, 0.3705], ["O", 0.6515, 0.9884, 0.7933], ["O", 0.9755, 0.5699, 0.5295], ["O", 0.3875, 0.8539, 0.772], ["Al", 0.3747, 0.0032, 0.4412], ["O", 0.0848, 0.7763, 0.8802], ["Al", 0.6551, 0.2642, 0.5922], ["Al", 0.3835, 0.6393, 0.337], ["Al", 0.2344, 0.8321, 0.7425], ["Al", 0.0036, 0.187, 0.5174], ["H", 0.221, 0.6774, 0.2751], ["H", 0.1912, 0.1782, 0.2227], ["H", 0.3959, 0.1625, 0.2602], ["H", 0.9729, 0.3384, 0.216], ["H", 0.4107, 0.9334, 0.7938], ["H", 0.7821, 0.5991, 0.9114], ["H", 0.9348, 0.6524, 0.892], ["H", 0.151, 0.8139, 0.9086]]}, "definitions": "The barrier for holes is the channel's valence edge less the insulator's, and that for electrons is the insulator's conduction edge less the channel's. By our own rule, the glass's valence edge passes over one filled level for every 20 anions, which in oxides usually puts it 0.2 to 0.7 eV under the highest, and with nitrogen can put it further. Its conduction edge passes over up to as many empty levels that are spread over fewer than ten atoms.", "run_times": ["r²SCAN and HSE06 on the channel in our DFT code, 2 runs (3 to 12 atoms): 24 to 45 s each on 16 vCPUs (AMD EPYC, Intel Xeon).", "melt, quench and vibrations of the glass with PET-MAD, 6 runs (125 atoms): 1,840 to 2,189 s each on 4 vCPUs (Intel Xeon).", "r²SCAN relaxation of the glass in our DFT code, 6 runs (125 atoms): 111 to 282 s each on 16 vCPUs (AMD EPYC, Intel Xeon).", "levels of the glass in our DFT code, once with HSE06 and twice with dielectric-dependent PBE0, 6 runs (125 atoms): 141 to 354 s each on 16 vCPUs (AMD EPYC, Intel Xeon).", "melt and quench of the film with PET-MAD, 16 runs (157 atoms): 1,715 to 5,771 s each on 4 vCPUs (AMD EPYC).", "relaxation of the sheet on the film with PET-MAD and D3, 16 runs (193 atoms): 597 to 921 s each on 4 vCPUs (AMD EPYC).", "r²SCAN+rVV10 relaxation of the stack in our DFT code, 16 runs (193 atoms): 70 to 779 s each on 16 vCPUs (AMD EPYC, Intel Xeon)."]}